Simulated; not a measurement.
{"formula": "CuFeAu2O6", "space_group": "C2/c", "property": "magnetic ordering temperature, exchange couplings and magnons", "method": {"name": "r²SCAN linear response, with a classical Monte Carlo", "program": "The DFT code and UppASD 6.0.2"}, "notes": ["The spins are turned slightly, with all the electrons free to relax, and the energy is mapped on E = −Σ J e·e over pairs of unit vectors, so a positive J favours parallel spins.", "The magnons are from linear spin-wave theory without anisotropy.", "The response leaves out the U with which the crystal was relaxed.", "The Curie–Weiss temperature is much rougher than an ordering temperature, and can have the wrong sign where couplings compete.", "A coupling's neighbours are the number of such pairs that an atom of its first site has, on average.", "The values leave out spin–orbit coupling.", "The remaining notes are on the crystal's structure and ground state.", "In our tests on ten oxides and oxychlorides of divalent Cu, the gap in r²SCAN with a U missed measured ones by 0.4 eV on average, and was from 1.0 too narrow to 0.4 too wide.", "r²SCAN+U can choose the wrong magnetic order, or give one to a crystal that really has none.", "Where Cu is beyond divalent, the gap and the moments can be false: r²SCAN with a U gave both to LaCuO₃, whose films are paramagnetic metals (Wang et al., arXiv:2504.07369, 2025)."], "caution": "Some of these results are doubtful; see the notes after them.", "structure": {"cell": {"a": 9.848, "b": 9.451, "c": 4.987, "beta": 90.28}, "sites": [["Cu", "4e", 0, 0.0908, 0.25], ["Fe", "4e", 0, 0.5957, 0.25], ["Au", "8f", 0.2489, 0.1517, 0.7662], ["O", "8f", 0.1106, 0.052, 0.5588], ["O", "8f", 0.1079, 0.2494, 1.0002], ["O", "8f", 0.1096, 0.4436, 0.4427]], "relaxed_in": "r²SCAN+U (U = 3 eV on Cu and 2.5 eV on Fe)", "starting_structure": "a calculated one from the Alexandria database"}, "values": {"neel_temperature_K": 142, "mean_field_temperature_K": 275, "curie_weiss_temperature_K": -267, "model_keeps_the_order": true, "magnon_bandwidth_meV": 49, "fastest_magnon_speed_km_per_s": 15, "slowest_magnon_speed_km_per_s": 9.6, "mean_spins_with_what_they_induce_μB": {"Cu": 1.7, "Fe": 4.77}, "chief_couplings": [{"pair": "Cu–Cu", "distance_Å": 3.03, "neighbours": 2, "spins": "opposed", "J_meV": -11.5}, {"pair": "Cu–Cu", "distance_Å": 4.99, "neighbours": 2, "spins": "parallel", "J_meV": -8.7}, {"pair": "Cu–Cu", "distance_Å": 6.28, "neighbours": 2, "spins": "opposed", "J_meV": -2.0}, {"pair": "Cu–Cu", "distance_Å": 6.82, "neighbours": 4, "spins": "parallel", "J_meV": -1.1}, {"pair": "Fe–Fe", "distance_Å": 3.08, "neighbours": 2, "spins": "opposed", "J_meV": -27.0}, {"pair": "Fe–Fe", "distance_Å": 4.99, "neighbours": 2, "spins": "parallel", "J_meV": 2.5}, {"pair": "Cu–Fe", "distance_Å": 3.87, "neighbours": 2, "spins": "opposed", "J_meV": -11.3}, {"pair": "Cu–Fe", "distance_Å": 4.68, "neighbours": 1, "spins": "parallel", "J_meV": -2.5}]}, "ground_state": {"method": "r²SCAN+U", "program": "dft", "energy_above_hull_meV_per_atom": 129, "magnetic_order": "antiferromagnetic"}, "notes_on_the_results": {"notes": ["In this calculation it is an insulator, with a gap of 0.20 eV. That is judged on a k-mesh, between whose points so narrow a gap may close.", "All of one atom's couplings add up to: Cu +31.8, Fe +84.6 meV. In such a sum each counts as positive where it favours this order. The model fades them out between 7 and 14 Å, and each sum is of the faded ones, though the chief couplings are given whole. In the model, parallel spins lie 69 meV per spin above this order, with the structure held.", "In the model this order is stable against every small turn, so no spiral, canting or other order lies lower.", "The response is on a k-mesh of 128 points, with a smearing of 0.05 eV. The DFT code warned that this smearing is too wide for a gap on that mesh, so the couplings may be far from those at 0 K.", "With the same couplings, quantum spins that all had one S would have mean-field and Curie–Weiss temperatures (S + 1)/S times as large as these classical ones. But the model's moments differ in size, and if the real spins do too, no such factor holds.", "For Cr, Mn, Fe and Ni, r²SCAN's couplings are usually too strong (judging by Alaei et al., arXiv:2504.15764). Classical spins order too low, which partly hides that in the temperature.", "On Cu, r²SCAN's magnons are probably too high, as Sr₂CuO₂Cl₂'s are by nearly half.", "The remaining notes are on the crystal's structure and ground state.", "Against the structure on which the magnetic orders were first compared, the lowest one's relaxation shifts atoms by up to 0.08 Å."]}, "run_times": {"this_property": ["r²SCAN single point (20 atoms, 64 k-points, spin-polarised, light settings): 22 s on 16 vCPUs (AMD EPYC).", "r²SCAN single point with exchange couplings (20 atoms, 128 k-points, spin-polarised): 6.0 min on 16 vCPUs (Intel Xeon).", "UppASD, classical Heisenberg Monte Carlo temperature scan with the model's ground state and spin waves (4 spins and 384 couplings per cell, supercells of some thousands of spins): 2.7 min on 2 vCPUs (AMD EPYC).", "Together these used 1.8 vCPU-hours."]}}